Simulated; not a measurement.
{"formula": "YFePdSi2", "space_group": "I-4m2", "property": "relaxed structure and formation energy", "method": {"name": "r²SCAN", "program": "dft", "known_error": "On magnetic metals in our tests, it missed measured formation enthalpies by 0.08 eV per atom and volumes by 2% on average. Its competing phases and elements may have used any of our builds. Put on one zero, their energies agreed within 0.13 meV per atom in nine of ten, but about one magnetic run in fifty ended in another state."}, "notes": ["A learned potential took the relaxation's first steps, and DFT finished it. No distortion of lower symmetry was looked for, except any that an order of spins or orbitals brings, so the crystal may be unstable against one.", "The hull is built from a list of measured and predicted phases of these elements, in the same method. Most of those were relaxed by a learned potential and then loosely by DFT, which in a few left the potential's cell as it was.", "In our tests the cohesive energies of 22 transition metals missed by 0.4 eV per atom on average, and a compound carries its elements' errors in proportion.", "The states at the Fermi level are averaged over about 0.1 eV.", "Our list of phases has no other structure of this formula, so none was compared.", "r²SCAN puts the magnetic metals Cr, Fe and Co too low in energy beside many of their compounds, so one that has been made can seem unstable, most of all where that element is among its competing phases. In our tests, the formation energies of CoSb, Co₂P, Zr₂Co, HfCo₂, FeGe, FeSi and Cr₃Si lay about 0.1 to 0.2 eV per atom above measured ones, but those of Pt's alloys with Cr or Fe (CrPt₃, FePt, FePt₃ and Fe₃Pt) lay about as far below.", "r²SCAN can give a metal moments that are too large, or that the real one lacks, and can choose the wrong order."], "values": {"formation_energy_eV_per_atom": -0.751, "energy_above_hull_meV_per_atom": 26, "cohesive_energy_eV_per_atom": 5.2, "band_gap_eV": 0.0, "states_at_fermi_level_per_eV_per_atom": 0.63, "unenhanced_sommerfeld_coefficient_mJ_per_K2_per_mol_of_atoms": 1.49, "density_g_per_cm3": 6.25, "volume_Å3_per_atom": 16.34, "magnetic_order": "antiferromagnetic", "kind_of_order_is_decided_in_this_method": true, "net_moment_μB_per_formula_unit": 0.0, "dimensions_of_bonding": 3, "is_polar": false, "nearest_neighbours_Å": {"Fe–Si": 2.39, "Pd–Si": 2.39, "Y–Si": 3.13}, "neighbours": {"Y": "8 Si at 3.13 Å, 4 Fe at 3.19 Å and 4 Pd at 3.19 Å [2 more Si at 3.70 Å]", "Fe": "4 Si at 2.39 Å, 4 Pd at 2.89 Å and 4 Y at 3.19 Å", "Pd": "4 Si at 2.39 Å, 4 Fe at 2.89 Å and 4 Y at 3.19 Å", "Si": "2 Fe at 2.39 Å, 2 Pd at 2.39 Å, 1 Si at 2.41 Å and 4 Y at 3.13 Å [1 more Y at 3.70 Å]"}, "lowest_mixture_of_other_formulas": [{"formula": "YFe2Si2", "space_group": "I4/mmm", "share_of_atoms": 0.5, "formation_energy_eV_per_atom": -0.578, "structure_is_from": "the Materials Project"}, {"formula": "YPd2Si2", "space_group": "I4/mmm", "share_of_atoms": 0.5, "formation_energy_eV_per_atom": -0.976, "structure_is_from": "the Materials Project"}], "energy_above_that_mixture_meV_per_atom": 26}, "structure": {"cell": {"a": 4.083, "c": 9.801}, "sites": [["Y", "2a", 0, 0, 0], ["Fe", "2c", 0, 0.5, 0.25], ["Pd", "2d", 0, 0.5, 0.75], ["Si", "4e", 0, 0, 0.377]], "relaxed_in": "r²SCAN", "before_relaxation": {"source": "a calculated one from the Open Quantum Materials Database", "space_group": "I-4m2", "cell": {"a": 3.998, "c": 9.962}, "sites": [["Y", "2a", 0, 0, 0], ["Fe", "2c", 0, 0.5, 0.25], ["Pd", "2d", 0, 0.5, 0.75], ["Si", "4e", 0, 0, 0.3784]]}}, "notes_on_the_results": {"notes": ["The formation energy is relative to hcp Y (ferromagnetic in r²SCAN, unlike the real metal; the moments lower that metal by about 40 meV per Y atom), ferromagnetic bcc Fe, fcc Pd (ferromagnetic in r²SCAN, unlike the real metal; the moments lower that metal by about 10 meV per Pd atom) and diamond Si."]}, "run_times": {"relaxation_and_ground_state": ["The learned potential PET-OMat, first guess at the structure, which DFT may not use (5 atoms): 8 s on 4 vCPUs (AMD EPYC).", "r²SCAN single point, 9 runs: from 7 s (5 atoms, 512 k-points, light settings) to 35 s (10 atoms, 256 k-points, spin-polarised, light settings) on 4 vCPUs (AMD EPYC), summing to 3.1 min.", "r²SCAN single point, 3 runs (10 atoms, spin-polarised): from 14 s (256 k-points, light settings) to 24 s (576 k-points) on 16 vCPUs (AMD EPYC), summing to 57 s.", "r²SCAN relaxation (5 atoms, 512 k-points, spin-polarised, 6 steps): 28 s on 4 vCPUs (AMD EPYC).", "r²SCAN relaxation, 2 runs (10 atoms, 240 k-points, spin-polarised): 20 s (5 steps) and 27 s (8 steps) on 16 vCPUs (AMD EPYC).", "r²SCAN single point (10 atoms, 256 k-points, spin-polarised, light settings): 1.8 min on 4 vCPUs (AMD EPYC).", "r²SCAN single point with band energies (10 atoms, 576 k-points, bands at 240 k-points, spin-polarised): 42 s on 16 vCPUs (AMD EPYC).", "Together these used 61 vCPU-minutes."]}}